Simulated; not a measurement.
{"formula": "C17H16ClNO2", "space_group": "P-1", "property": "relaxed structure and formation energy", "method": {"name": "r²SCAN+rVV10", "program": "dft", "known_error": "On molecular and organic crystals with hydrogen in our tests, none with a Hubbard U, it put 14 formation energies 0.1 eV per atom below their measured enthalpies, and made volumes 5% too small, on average. Its competing phases and elements may have used any of our builds. Put on one zero, their energies agreed within 0.13 meV per atom in nine of ten, but about one magnetic run in fifty ended in another state."}, "notes": ["The hull is built from a list of measured and predicted phases of these elements, in the same method. Most of those were relaxed by a learned potential and then loosely by DFT, which in a few left the potential's cell as it was.", "The formation energy leaves out zero-point energy, which matters with so much hydrogen.", "The cohesive energy is relative to free atoms, and not to free molecules.", "An organic compound can lie far above the hull and still keep, since its bonds change only over high barriers.", "The groups are judged by their atoms' distances, and leave out bonds to metals.", "A label such as C1 counts that element's sites, in the structure's order.", "The formation energy is relative to graphite, H₂ molecules, O₂ molecules, N₂ molecules and Cl₂ molecules.", "Our list of phases has no other structure of this formula, so none was compared.", "In a crystal of molecules, the gap in r²SCAN+rVV10 was typically 35 to 45% narrower than by G₀W₀ in our tests."], "values": {"formation_energy_eV_per_atom": -0.128, "energy_above_hull_meV_per_atom": 229, "cohesive_energy_eV_per_atom": 5.0, "band_gap_eV": 2.79, "gap_is_direct": false, "least_direct_gap_eV": 2.82, "density_g_per_cm3": 1.41, "volume_Å3_per_atom": 9.61, "magnetic_order": "none", "covalent_groups_of_non_metals_per_formula_unit": {"C17H16ClNO2": 1}, "dimensions_of_bonding": 0, "is_polar": false, "nearest_neighbours_Å": {"C–H": 1.08, "C–O": 1.23, "C–N": 1.27, "C–C": 1.38, "C–Cl": 1.74}, "neighbours": {"C1": "2 C at 1.38 and 1.39 Å (121° apart) and 1 Cl at 1.74 Å", "C2, C3, C7, C10, C12, C15, C16 and C17": "1 H at 1.08 to 1.09 Å and 2 C at 1.38 to 1.40 Å (C–C–C 119 to 121°)", "C4 and C13": "3 C at 1.39 to 1.50 Å", "C5 and C9": "3 H at 1.09 Å and 1 C at 1.49 to 1.50 Å", "C6": "1 O at 1.23 Å and 2 C at 1.48 and 1.50 Å", "C8": "1 N at 1.38 Å and 2 C at 1.40 and 1.41 Å", "C11": "2 H at 1.09 Å (108° apart), 1 O at 1.45 Å and 1 C at 1.50 Å (O–C–C 108°)", "C14": "1 N at 1.27 Å, 1 O at 1.34 Å and 1 C at 1.49 Å", "H1, H2, H3, H4, H5, H6, H7, H8, H9, H10, H11, H12, H13, H14, H15 and H16": "1 C at 1.08 to 1.09 Å", "O1": "1 C at 1.23 Å", "O2": "2 C at 1.34 and 1.45 Å (116° apart)", "N": "2 C at 1.27 and 1.38 Å (124° apart)", "Cl": "1 C at 1.74 Å"}, "lowest_mixture_of_other_formulas": [{"formula": "C", "share_of_atoms": 0.405}, {"formula": "CH4", "space_group": "I-43m", "share_of_atoms": 0.27, "formation_energy_eV_per_atom": -0.258, "structure_is_from": "the Materials Project"}, {"formula": "H2O", "space_group": "R-3", "share_of_atoms": 0.162, "formation_energy_eV_per_atom": -1.067, "structure_is_from": "the Materials Project"}, {"formula": "NH4Cl", "space_group": "P-43m", "share_of_atoms": 0.162, "formation_energy_eV_per_atom": -0.706, "structure_is_from": "the Materials Project"}], "energy_above_that_mixture_meV_per_atom": 229}, "structure": {"cell": {"a": 7.848, "b": 8.502, "c": 11.248, "alpha": 105.91, "beta": 95.05, "gamma": 96.85}, "sites": [["C", "2i", 0.0178, 0.4501, 0.1864], ["C", "2i", 0.0136, 0.3967, 0.8231], ["C", "2i", 0.0826, 0.6348, 0.7486], ["C", "2i", 0.1514, 0.3277, 0.7701], ["C", "2i", 0.1996, 0.88, 0.4805], ["C", "2i", 0.1833, 0.1644, 0.7864], ["C", "2i", 0.2151, 0.5629, 0.6912], ["C", "2i", 0.2519, 0.409, 0.7005], ["C", "2i", 0.2814, 0.3138, 0.4275], ["C", "2i", 0.314, 0.8969, 0.0716], ["C", "2i", 0.3373, 0.7964, 0.4143], ["C", "2i", 0.3627, 0.7397, 0.044], ["C", "2i", 0.3604, 0.1461, 0.8326], ["C", "2i", 0.4033, 0.3011, 0.5329], ["C", "2i", 0.4278, 0.0321, 0.1479], ["C", "2i", 0.4094, -0.0109, 0.8064], ["C", "2i", 0.477, 0.2822, 0.9061], ["H", "2i", 0.066, 0.6697, 0.1272], ["H", "2i", 0.0582, 0.7563, 0.7447], ["H", "2i", 0.1099, 0.9098, 0.4129], ["H", "2i", 0.1262, 0.8007, 0.5259], ["H", "2i", 0.1706, 0.3699, 0.4608], ["H", "2i", 0.1877, 0.914, 0.0339], ["H", "2i", 0.2567, 0.9944, 0.5514], ["H", "2i", 0.2368, 0.1904, 0.3635], ["H", "2i", 0.2853, 0.6785, 0.3453], ["H", "2i", 0.2945, 0.6267, 0.6395], ["H", "2i", 0.2748, 0.6339, 0.9842], ["H", "2i", 0.3476, 0.3873, 0.3746], ["H", "2i", 0.3192, 0.885, 0.7481], ["H", "2i", 0.409, 0.8738, 0.3666], ["H", "2i", 0.3906, 0.1544, 0.1701], ["H", "2i", 0.4404, 0.4045, 0.9238], ["O", "2i", 0.0628, 0.0507, 0.7658], ["O", "2i", 0.4583, 0.7651, 0.5076], ["N", "2i", 0.3879, 0.3382, 0.6487], ["Cl", "2i", 0.1833, 0.3601, 0.1131]], "relaxed_in": "r²SCAN+rVV10", "before_relaxation": {"source": "a measured one from the Crystallography Open Database", "space_group": "P-1", "cell": {"a": 7.967, "b": 8.699, "c": 11.596, "alpha": 104.5, "beta": 94.87, "gamma": 95}, "sites": [["C", "2i", 0.006, 0.4469, 0.1883], ["C", "2i", 0.0286, 0.4041, 0.8214], ["C", "2i", 0.091, 0.6367, 0.7496], ["C", "2i", 0.1659, 0.337, 0.7707], ["C", "2i", 0.1932, 0.8644, 0.4769], ["C", "2i", 0.2012, 0.1754, 0.7859], ["C", "2i", 0.2238, 0.5683, 0.6961], ["C", "2i", 0.2628, 0.4177, 0.7045], ["C", "2i", 0.2813, 0.3131, 0.4443], ["C", "2i", 0.3108, 0.8925, 0.0712], ["C", "2i", 0.3252, 0.7825, 0.4127], ["C", "2i", 0.3627, 0.7424, 0.0455], ["C", "2i", 0.3739, 0.1542, 0.8342], ["C", "2i", 0.4091, 0.307, 0.5436], ["C", "2i", 0.415, 0.019, 0.1446], ["C", "2i", 0.4271, 0.0033, 0.8096], ["C", "2i", 0.4812, 0.2816, 0.906], ["H", "2i", 0.0399, 0.6516, 0.1381], ["H", "2i", 0.0671, 0.7374, 0.7439], ["H", "2i", 0.1115, 0.8893, 0.4206], ["H", "2i", 0.1379, 0.796, 0.519], ["H", "2i", 0.1819, 0.3528, 0.4768], ["H", "2i", 0.2049, 0.9083, 0.0387], ["H", "2i", 0.2442, 0.9613, 0.5332], ["H", "2i", 0.2517, 0.2077, 0.3923], ["H", "2i", 0.2758, 0.6809, 0.3596], ["H", "2i", 0.289, 0.6236, 0.6535], ["H", "2i", 0.2922, 0.6568, 0.9951], ["H", "2i", 0.3278, 0.3828, 0.3997], ["H", "2i", 0.3554, 0.9165, 0.7619], ["H", "2i", 0.3752, 0.8472, 0.3647], ["H", "2i", 0.3786, 0.1202, 0.1635], ["H", "2i", 0.4479, 0.384, 0.9217], ["O", "2i", 0.0879, 0.0659, 0.7616], ["O", "2i", 0.4534, 0.7569, 0.4993], ["N", "2i", 0.4017, 0.3496, 0.6545], ["Cl", "2i", 0.1737, 0.3614, 0.12]]}}, "measured": ["Measured at 295 K: a = 7.967 Å, b = 8.699 Å, c = 11.596 Å, α = 104.50°, β = 94.87° and γ = 95.00° (Sumathi et al., Acta Crystallographica E, 2012; COD 2233951). The relaxed volume is 7.7% smaller. In the measured cell, the relaxed fractional coordinates put every atom but H within 0.25 Å of its measured place, and every H within 0.38 Å. A measured place of H is often rough, above all where it was found with X-rays, which hardly see H and put it too near the atom that it is bonded to."], "notes_on_the_results": {"notes": ["DFT reaches this structure both by itself and after a learned potential has taken the relaxation's first steps. No distortion of lower symmetry was looked for, except any that an order of spins or orbitals brings, so the crystal may be unstable against one.", "Its volume ends 8% smaller than in the measured structure from which it began. The calculation leaves out thermal and zero-point expansion.", "The strongest bonds, judged by their lengths, form separate C₁₇H₁₆O₂NCl groups, and the shortest contact between those is H–H at 2.07 Å. Between atoms other than H it is C–C at 3.41 Å.", "No moments survive from a start with parallel spins.", "The band gap is indirect, from the zone-boundary point k = (0.5, −0.5, 0) to the zone-boundary point k = (0, 0.5, 0). The least direct gap lies at the zone-boundary point k = (0, 0.5, 0). Here k is in the reciprocal axes of the conventional cell."]}, "run_times": {"relaxation_and_ground_state": ["The learned potential PET-MAD, first guess at the structure, which DFT may not use (74 atoms): 28 s on 4 vCPUs (Intel Xeon).", "r²SCAN+rVV10 single point, 2 runs (74 atoms, 12 k-points, spin-polarised): 14 to 28 s each on 16 vCPUs.", "r²SCAN+rVV10 relaxation, 4 runs (74 atoms): from 26 s (12 k-points, 8 steps) to 79 s (12 k-points, 12 steps) on 16 vCPUs, summing to 3.0 min.", "r²SCAN+rVV10 single point with band energies, 2 runs (74 atoms, 18 k-points): 31 s (bands at 81 k-points) and 32 s (bands at 29 k-points) on 16 vCPUs.", "Together these used 77 vCPU-minutes."]}}